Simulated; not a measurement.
{"formula": "Cu2SiSe4", "space_group": "I-42m", "property": "relaxed structure and formation energy", "method": {"name": "r²SCAN", "program": "dft", "known_error": "On compounds other than oxides and halides in our tests, it missed measured formation enthalpies by 0.06 eV per atom and volumes by 1.6% on average. Its competing phases and elements may have used any of our builds. Put on one zero, their energies agreed within 0.13 meV per atom in nine of ten, but about one magnetic run in fifty ended in another state."}, "notes": ["A learned potential took the relaxation's first steps, and DFT finished it. No distortion of lower symmetry was looked for, except any that an order of spins or orbitals brings, so the crystal may be unstable against one.", "The hull is built from a list of measured and predicted phases of these elements, in the same method. Most of those were relaxed by a learned potential and then loosely by DFT, which in a few left the potential's cell as it was.", "In our tests the cohesive energies of 22 transition metals missed by 0.4 eV per atom on average, and a compound carries its elements' errors in proportion.", "The states at the Fermi level are averaged over about 0.1 eV.", "The formation energy is relative to fcc Cu, diamond Si and trigonal Se.", "Our list of phases has no other structure of this formula, so none was compared."], "values": {"formation_energy_eV_per_atom": -0.289, "energy_above_hull_meV_per_atom": 61, "cohesive_energy_eV_per_atom": 3.51, "band_gap_eV": 0.0, "states_at_fermi_level_per_eV_per_atom": 0.81, "unenhanced_sommerfeld_coefficient_mJ_per_K2_per_mol_of_atoms": 1.91, "density_g_per_cm3": 5.06, "volume_Å3_per_atom": 22.07, "magnetic_order": "none", "dimensions_of_bonding": 3, "is_polar": false, "nearest_neighbours_Å": {"Si–Se": 2.29, "Cu–Se": 2.37}, "neighbours": {"Cu": "4 Se at 2.37 Å [CuSe₄ tetrahedron]", "Si": "4 Se at 2.29 Å [SiSe₄ tetrahedron, angles 107 to 115°]", "Se": "1 Si at 2.29 Å and 2 Cu at 2.37 Å"}, "shortest_distances_of_other_pairs_Å": {"Cu–Si": 3.77, "Cu–Cu": 3.84}, "lowest_mixture_of_other_formulas": [{"formula": "Cu3SiSe4", "space_group": "I-42m", "share_of_atoms": 0.762, "formation_energy_eV_per_atom": -0.36, "structure_is_from": "OQMD"}, {"formula": "SiSe2", "space_group": "P2_1/c", "share_of_atoms": 0.143, "formation_energy_eV_per_atom": -0.526, "structure_is_by_analogy": true}, {"formula": "Se", "share_of_atoms": 0.095}], "energy_above_that_mixture_meV_per_atom": 61}, "structure": {"cell": {"a": 5.428, "c": 10.489}, "sites": [["Cu", "4d", 0, 0.5, 0.25], ["Si", "2a", 0, 0, 0], ["Se", "8i", 0.2483, 0.2483, 0.3828]], "relaxed_in": "r²SCAN", "before_relaxation": {"source": "a calculated one from the Alexandria database", "space_group": "I-42m", "cell": {"a": 5.511, "c": 10.48}, "sites": [["Cu", "4d", 0, 0.5, 0.25], ["Si", "2a", 0, 0, 0], ["Se", "8i", 0.2481, 0.2481, 0.3828]]}}, "notes_on_the_results": {"notes": ["Through its 4 Se, Cu shares corners with 4 Cu (Cu–Se–Cu 108°) and 4 Si. Through its 4 Se, Si shares corners with 8 Cu.", "The SiSe₂ in the mixture lies 9 meV per atom below a measured form, which is in space group Ibam (COD 2107125).", "No lower state came from starting with parallel or opposed spins. The first, coarse run had moments, which died in the relaxation."]}, "run_times": {"relaxation_and_ground_state": ["The learned potential PET-MAD, first guess at the structure, which DFT may not use (7 atoms): 14 s on 4 vCPUs (AMD EPYC).", "r²SCAN single point, 10 runs: from 9 s (7 atoms, 75 k-points, spin-polarised) to 24 s (14 atoms, 100 k-points, spin-polarised, light settings) on 4 vCPUs (AMD EPYC), summing to 2.6 min.", "r²SCAN single point, 2 runs (14 atoms, 128 k-points, spin-polarised, light settings): 9 to 14 s each on 16 vCPUs (AMD EPYC).", "r²SCAN relaxation, 2 runs (7 atoms, 245 k-points, spin-polarised, 6 steps): 15 s each on 16 vCPUs (AMD EPYC).", "r²SCAN single point with band energies (7 atoms, 288 k-points, bands at 153 k-points): 34 s on 4 vCPUs (AMD EPYC).", "Together these used 28 vCPU-minutes."]}}